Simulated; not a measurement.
{"formula": "YMnFe", "space_group": "Imma", "property": "magnetocrystalline anisotropy and orbital moments", "method": {"name": "r²SCAN with spin–orbit coupling, in the projected form, by second variation, summed by tetrahedra, without the spins' canting", "program": "dft", "known_error": "On 20 ferromagnetic metals in our tests, given their measured structures and orders, it had the measured easy direction for 16 and the anisotropy constant within a factor of two for 10, but another order can reverse its sign. r²SCAN has no unique form for spins that can tilt. On 60 random magnets with small cells, in the DFT code but with smearing, older PAW data and coarser k-meshes, the spin–orbit part in its multicollinear form, which we trust less, differed from the projected form's by a median of 21%, and had the other sign for 6."}, "notes": ["These values belong to the calculated collinear order, which may well not be the real one, and another order would have others.", "The anisotropy is for 0 K, and includes the dipolar energy. We haven't tested the orbital moments against measurements.", "The remaining notes are on the crystal's structure and ground state.", "r²SCAN puts the magnetic metals Cr, Fe and Co too low in energy beside many of their compounds, so one that has been made can seem unstable, most of all where that element is among its competing phases.", "r²SCAN can give a metal moments that are too large, or that the real one lacks, and can choose the wrong order.", "r²SCAN's large moments on Mn made several metals' volumes over 5% too large in our tests."], "caution": "The crystal's structure or ground state is in some doubt; see the notes after the results.", "structure": {"cell": {"a": 5.285, "b": 5.389, "c": 7.735}, "sites": [["Y", "4e", 0, 0.25, 0.6225], ["Mn", "4a", 0, 0, 0], ["Fe", "4c", 0.25, 0.25, 0.25]], "relaxed_in": "r²SCAN", "starting_structure": "a calculated one from the Alexandria database"}, "values": {"anisotropy_constant_MJ_per_m3": 0.17, "anisotropy_energy_meV_per_magnetic_atom": 0.029, "easy_axis": "a", "hard_axis": "b", "direction_is_clear_of_the_k_point_error": true, "orbital_moments_μB": {"spins along a": {"Y": -0.003, "Mn": 0.004, "Fe": 0.055}, "spins along c": {"Y": -0.002, "Mn": 0.003, "Fe": 0.057}}}, "ground_state": {"method": "r²SCAN", "program": "dft", "energy_above_hull_meV_per_atom": 120, "magnetic_order": "antiferromagnetic"}, "notes_on_the_results": {"notes": ["In the calculated order, spins are parallel out to 2.64 Å, and opposed in all of the Mn–Mn pairs at 2.69 Å and in half of the Fe–Mn pairs at 2.70 Å. The real crystal's pattern can be another.", "Spin–orbit coupling is added to the collinear state by second variation. In r²SCAN the spin moments within atomic spheres are Y ±0.08, Mn ±3.66, Fe ±2.74 μB. The magnetic atoms are taken to be those of Mn and Fe.", "The easiest direction is a. Spins along c cost 0.0290 meV per magnetic atom more, and along b, the hardest, 0.0876. The barrier between the first two is K = 0.169 MJ/m³, to within about 0.027 from the k-points and how they are summed.", "In meV per magnetic atom, the energy along c less that along a is made of −0.021 from spin–orbit coupling in second variation with smearing, +0.009 from removing the smearing and +0.041 from the dipolar fields between the atoms (without a sample's shape). Half the change in each element's spin–orbit energy is Y +0.003, Mn −0.007, Fe −0.017. That splits what two elements cause together equally between them, and would add up to the first part if second order were exact.", "Orbital moments are means over a site's atoms, projected on orthogonalised (Löwdin) atomic orbitals, in second variation, and positive where parallel to the atom's spin.", "The dipolar part is summed over the spin density of the run without spin–orbit coupling. It leaves out each atom's field on itself, taking an atom to be all the points that lie nearest to it. With touching spheres as the atoms, it would be +0.042 meV per magnetic atom, in place of +0.041.", "In its projected form, r²SCAN sees the spin density only along the direction that is being tested, so a tilt of the spins away from that direction has no exchange field. Symmetry lets the spins cant when they lie along some of these directions. The projected form leaves out the energy of that canting, which can exceed the whole anisotropy, and reverse its sign.", "The finest k-mesh has 1,960 points. The directions' energies are summed on it by tetrahedra, which have no smearing but converge more slowly with the k-mesh. The density, the spin and orbital moments and the elements' shares have a Gaussian smearing of 0.1 eV. The PAW data and the cutoff, of 561 eV, are the defaults of the DFT code.", "The remaining notes are on the crystal's structure and ground state.", "In its magnetic order, a distortion shifts atoms by up to 0.09 Å, which is averaged out in the structure that is given."]}, "run_times": {"this_property": ["r²SCAN single point (12 atoms, 245 k-points, spin-polarised): 29 s on 8 vCPUs (Intel Xeon).", "NumPy and SciPy, dipolar sum over the spin density: 3 s on 8 vCPUs (Intel Xeon).", "r²SCAN single point with force-theorem magnetic anisotropy, continued from the converged state (12 atoms, 245 k-points, 1,960-point k-mesh for the non-self-consistent bands, spin-polarised): 6.5 min on 8 vCPUs (Intel Xeon).", "Together these used 56 vCPU-minutes."]}}